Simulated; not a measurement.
{"material": "amorphous Pr₀.₈B₀.₂O₁.₅ on monolayer WS₂", "family": "amorphous insulators on monolayer channels", "design": {"channel": "WS2", "host": "Pr", "guest": "B", "share": 0.2, "nitrogen": 0}, "what": "one cell of amorphous Pr₀.₈B₀.₂O₁.₅", "formula": "Pr32B8O60", "method": "Quenched from the melt with the learned potential PET-MAD, which also gave the vibrations, and relaxed with its cell in r²SCAN (our DFT code). The gap with vibrations is from one snapshot, so its difference from the gap at rest is noisy. A gap is at Γ. It passes over one filled level for every 20 anions, and up to as many empty ones that are spread over fewer than ten atoms. The optical permittivity is from r²SCAN in VASP.", "check_against_measurements": {"summary": "This method failed its check, against 20 barriers for holes by photoemission on MoS₂ and WS₂ of one or more layers. A change of insulator was 1.31 eV off (root mean square), where 0.5 was allowed and predicting no change gives 1.28. The values were 1.0 eV off, and the worst, one each of TiO₂ and ZnO, 2.5 eV. Three changes of channel on silica were 0.95 eV off, against 0.57. Six conduction edges by internal photoemission were from 0.4 eV too low to 1.4 eV too high. These figures are from before hydrogen was tethered to the anions in the melt. The channel's gap, which the barrier for electrons subtracts, is unchecked, as are the density, the permittivity and the bonds.", "properties": {}}, "known_limit": "Where our DFT code holds a lanthanide's 4f shell in the core, it uses pslibrary's PAW files with an added f projector. That projector was set by agreement with VASP, so a repeat in VASP isn't wholly independent.", "caveats": ["The learned potential treated Pr as La. DFT has Pr with its 4f shell in the core, so the edges leave out any 4f levels.", "By our own rule, a cell is partly crystallised if its cations' strongest Bragg peak is over half a perfect crystal's. Glassy ones have 0.15 to 0.4 of it, and some lie between.", "The hybrid's gaps of these glasses can miss those of real films by about 2 eV either way. Silica's is 9.9 eV against a measured 8.9 (Afanas'ev and Stesmans, 2000)."], "quench_ps": 14.4, "partly_crystallised": false, "density_g_cm3": 5.836, "optical_permittivity_zz": 3.85, "gap_ev": {"r2scan": 3.881, "hse06": 4.844, "dielectric_dependent_pbe0": 5.662, "dielectric_dependent_pbe0_with_vibrations": 5.472}, "cations": {"B": {"anions_around": 3.125, "median_bond_angstrom": 1.385}, "Pr": {"anions_around": 6.656, "median_bond_angstrom": 2.443}}, "largest_force_left_ev_angstrom": 0.05, "structure_from_learned_potential": {"lattice_angstrom": [[11.759, 0.0, 0.0], [0.0, 11.759, 0.0], [0.0, 0.0, 11.759]], "sites_fractional": [["B", 0.4723, 0.7759, 0.8688], ["O", 0.465, 0.315, 0.1118], ["O", 0.8221, 0.982, 0.7558], ["Pr", 0.1599, 0.1932, 0.6673], ["Pr", 0.3637, 0.1802, 0.2157], ["Pr", 0.4637, 0.0215, 0.4387], ["Pr", 0.1343, 0.1396, 0.9862], ["Pr", 0.1802, 0.4389, 0.147], ["O", 0.742, 0.1248, 0.3714], ["O", 0.1862, 0.0178, 0.6159], ["O", 0.6299, 0.3975, 0.6238], ["Pr", 0.5853, 0.9854, 0.0453], ["O", 0.3395, 0.3739, 0.3118], ["Pr", 0.757, 0.0273, 0.5713], ["O", 0.0586, 0.5737, 0.2223], ["Pr", 0.6479, 0.6505, 0.0394], ["Pr", 0.3076, 0.4438, 0.489], ["O", 0.8287, 0.8286, 0.5512], ["B", 0.3821, 0.1304, 0.919], ["Pr", 0.0205, 0.4835, 0.6409], ["O", 0.5391, 0.5688, 0.391], ["O", 0.9071, 0.7363, 0.7225], ["Pr", 0.5514, 0.5553, 0.7499], ["O", 0.4976, 0.134, 0.8986], ["Pr", 0.9696, 0.8401, 0.0993], ["B", 0.505, 0.6363, 0.2968], ["O", 0.0466, 0.1098, 0.8064], ["O", 0.6628, 0.204, 0.2009], ["Pr", 0.8451, 0.117, 0.15], ["B", 0.7299, 0.3364, 0.6344], ["B", 0.0664, 0.2276, 0.2463], ["O", 0.3387, 0.1051, 0.0234], ["Pr", 0.2269, 0.7251, 0.6003], ["O", 0.9384, 0.0926, 0.5348], ["B", 0.6512, 0.1738, 0.3138], ["Pr", 0.8566, 0.1614, 0.8377], ["O", 0.1917, 0.3265, 0.9631], ["Pr", 0.0347, 0.683, 0.3769], ["O", 0.0778, 0.3251, 0.5407], ["O", 0.8104, 0.6516, 0.3205], ["Pr", 0.2833, 0.4464, 0.8574], ["O", 0.9627, 0.867, 0.3097], ["O", 0.0158, 0.1347, 0.2963], ["O", 0.5146, 0.5921, 0.1916], ["O", 0.4179, 0.8646, 0.9239], ["Pr", 0.7449, 0.5454, 0.4806], ["Pr", 0.3104, 0.8612, 0.2489], ["O", 0.83, 0.3831, 0.5948], ["O", 0.0128, 0.3313, 0.2592], ["O", 0.0325, 0.806, 0.5756], ["O", 0.9174, 0.6341, 0.5449], ["O", 0.2749, 0.0341, 0.3486], ["Pr", 0.4994, 0.2435, 0.7037], ["O", 0.2528, 0.5568, 0.0117], ["O", 0.8513, 0.6637, 0.0613], ["Pr", 0.5638, 0.4014, 0.262], ["Pr", 0.3724, 0.9568, 0.7318], ["O", 0.1627, 0.2197, 0.181], ["O", 0.0342, 0.7742, 0.9219], ["O", 0.1949, 0.7986, 0.3981], ["O", 0.7257, 0.2279, 0.6804], ["O", 0.4674, 0.6661, 0.9104], ["O", 0.467, 0.7439, 0.3187], ["O", 0.9896, 0.455, 0.0211], ["O", 0.2205, 0.8317, 0.7715], ["O", 0.3268, 0.3185, 0.6415], ["Pr", 0.6072, 0.3028, 0.9932], ["O", 0.6904, 0.4515, 0.0971], ["Pr", 0.9117, 0.2633, 0.4344], ["B", 0.966, 0.3634, 0.9518], ["O", 0.6593, 0.6576, 0.6214], ["Pr", 0.7675, 0.8447, 0.3352], ["O", 0.516, 0.0677, 0.625], ["Pr", 0.2336, 0.7419, 0.9521], ["O", 0.3765, 0.8689, 0.5556], ["O", 0.3101, 0.1419, 0.825], ["O", 0.7191, 0.6105, 0.8571], ["Pr", 0.5132, 0.7382, 0.5212], ["O", 0.6219, 0.906, 0.4615], ["O", 0.9719, 0.0214, 0.0301], ["Pr", 0.8723, 0.4953, 0.1908], ["O", 0.6545, 0.8304, 0.9532], ["O", 0.9495, 0.2567, 0.9996], ["O", 0.5094, 0.7916, 0.7561], ["O", 0.146, 0.5644, 0.7654], ["Pr", 0.03, 0.9067, 0.7574], ["O", 0.9443, 0.3814, 0.8372], ["O", 0.47, 0.9955, 0.2166], ["B", 0.9175, 0.7529, 0.5967], ["O", 0.3924, 0.5941, 0.6094], ["O", 0.7591, 0.9406, 0.1619], ["Pr", 0.091, 0.9798, 0.4344], ["O", 0.7692, 0.399, 0.3464], ["O", 0.1534, 0.5631, 0.5042], ["O", 0.5478, 0.2002, 0.3657], ["Pr", 0.929, 0.6061, 0.8905], ["O", 0.726, 0.1339, 0.984], ["O", 0.493, 0.3892, 0.846], ["Pr", 0.7212, 0.801, 0.7667], ["O", 0.1754, 0.8397, 0.1119]]}, "structure_after_r2scan": {"lattice_angstrom": [[11.068, 0.002, -0.182], [0.002, 11.828, 0.337], [-0.182, 0.337, 12.087]], "sites_fractional": [["B", 0.4645, 0.754, 0.8695], ["O", 0.4328, 0.3337, 0.1113], ["O", 0.8121, 0.9769, 0.7534], ["Pr", 0.1523, 0.185, 0.652], ["Pr", 0.3787, 0.1554, 0.2034], ["Pr", 0.4281, 0.0373, 0.4785], ["Pr", 0.1316, 0.1519, 0.9768], ["Pr", 0.189, 0.4268, 0.1589], ["O", 0.7476, 0.1357, 0.3719], ["O", 0.2386, 0.0368, 0.5835], ["O", 0.6341, 0.3997, 0.6319], ["Pr", 0.5885, 0.9741, 0.029], ["O", 0.3338, 0.3961, 0.3129], ["Pr", 0.7499, 0.0316, 0.5671], ["O", 0.0678, 0.551, 0.2547], ["Pr", 0.6479, 0.6473, 0.0322], ["Pr", 0.2898, 0.4393, 0.4891], ["O", 0.826, 0.841, 0.5539], ["B", 0.3806, 0.1247, 0.9049], ["Pr", 0.0144, 0.4916, 0.6503], ["O", 0.5401, 0.5709, 0.3833], ["O", 0.9141, 0.7299, 0.7172], ["Pr", 0.5538, 0.5514, 0.7407], ["O", 0.4984, 0.1069, 0.8768], ["Pr", 0.9534, 0.8494, 0.1001], ["B", 0.5282, 0.6447, 0.2884], ["O", 0.0427, 0.1029, 0.8031], ["O", 0.6445, 0.2101, 0.2049], ["Pr", 0.8404, 0.1255, 0.1535], ["B", 0.7391, 0.3362, 0.6347], ["B", 0.0685, 0.2148, 0.2435], ["O", 0.3472, 0.1159, 0.0118], ["Pr", 0.2324, 0.7173, 0.6243], ["O", 0.967, 0.0989, 0.5422], ["B", 0.6431, 0.1754, 0.3166], ["Pr", 0.8445, 0.1418, 0.8478], ["O", 0.1839, 0.3358, 0.9681], ["Pr", 0.0427, 0.6826, 0.3813], ["O", 0.0875, 0.3435, 0.5401], ["O", 0.8058, 0.6549, 0.321], ["Pr", 0.2899, 0.4682, 0.8871], ["O", 0.9648, 0.8646, 0.3111], ["O", 0.0177, 0.1257, 0.3024], ["O", 0.514, 0.6031, 0.1873], ["O", 0.4249, 0.8429, 0.9295], ["Pr", 0.7407, 0.544, 0.4756], ["Pr", 0.3251, 0.8542, 0.2489], ["O", 0.8389, 0.3814, 0.584], ["O", 0.0064, 0.3166, 0.2476], ["O", 0.0408, 0.8119, 0.5734], ["O", 0.9118, 0.6451, 0.5418], ["O", 0.2799, 0.0228, 0.3332], ["Pr", 0.5059, 0.2415, 0.7087], ["O", 0.2316, 0.5702, 0.0282], ["O", 0.8551, 0.6633, 0.0708], ["Pr", 0.5447, 0.4067, 0.2603], ["Pr", 0.3848, 0.9543, 0.7429], ["O", 0.1664, 0.2083, 0.1781], ["O", 0.0204, 0.7935, 0.9227], ["O", 0.2253, 0.7859, 0.4064], ["O", 0.7378, 0.2272, 0.6817], ["O", 0.4516, 0.6423, 0.9066], ["O", 0.5281, 0.7591, 0.3037], ["O", 0.9732, 0.4522, 0.0283], ["O", 0.2196, 0.8394, 0.778], ["O", 0.3412, 0.283, 0.6029], ["Pr", 0.5924, 0.3081, 0.0059], ["O", 0.6808, 0.4506, 0.0976], ["Pr", 0.921, 0.2676, 0.4306], ["B", 0.9583, 0.3708, 0.9511], ["O", 0.656, 0.6621, 0.61], ["Pr", 0.7514, 0.8463, 0.337], ["O", 0.541, 0.064, 0.6414], ["Pr", 0.2262, 0.7531, 0.9642], ["O", 0.3827, 0.8612, 0.5797], ["O", 0.2974, 0.1402, 0.8174], ["O", 0.7232, 0.6087, 0.8559], ["Pr", 0.5054, 0.7413, 0.5036], ["O", 0.6054, 0.9236, 0.4602], ["O", 0.9593, 0.0345, 0.0288], ["Pr", 0.8731, 0.498, 0.1982], ["O", 0.6784, 0.827, 0.9464], ["O", 0.9391, 0.2594, 0.9875], ["O", 0.5042, 0.7744, 0.7636], ["O", 0.1526, 0.5759, 0.774], ["Pr", 0.0222, 0.906, 0.7524], ["O", 0.9454, 0.4048, 0.8388], ["O", 0.4681, 0.9831, 0.1808], ["B", 0.919, 0.7572, 0.5934], ["O", 0.3965, 0.5846, 0.6048], ["O", 0.76, 0.9438, 0.1649], ["Pr", 0.0968, 0.9716, 0.4309], ["O", 0.7655, 0.4005, 0.3482], ["O", 0.1459, 0.572, 0.5243], ["O", 0.5323, 0.1882, 0.3653], ["Pr", 0.9354, 0.6104, 0.9013], ["O", 0.7099, 0.1404, 0.9946], ["O", 0.4901, 0.3825, 0.8445], ["Pr", 0.7202, 0.7953, 0.7582], ["O", 0.1736, 0.8397, 0.1194]]}, "run_times": ["r²SCAN and HSE06 on the channel in our DFT code, 2 runs (3 to 12 atoms): 22 to 28 s each on 16 vCPUs (AMD EPYC, Intel Xeon).", "melt, quench and vibrations of the glass with PET-MAD, 6 runs (100 atoms): 1,497 to 2,666 s each on 4 vCPUs (AMD EPYC).", "r²SCAN relaxation of the glass in our DFT code, 6 runs (100 atoms): 175 to 558 s each on 16 vCPUs (AMD EPYC).", "levels of the glass in our DFT code, once with HSE06 and twice with dielectric-dependent PBE0, 6 runs (100 atoms): 219 to 493 s each on 16 vCPUs (AMD EPYC, Intel Xeon).", "melt and quench of the film with PET-MAD, 16 runs (122 atoms): 858 to 2,752 s each on 4 vCPUs (AMD EPYC, Intel Xeon).", "relaxation of the sheet on the film with PET-MAD and D3, 16 runs (158 atoms): 400 to 830 s each on 4 vCPUs (AMD EPYC).", "r²SCAN+rVV10 relaxation of the stack in our DFT code, 16 runs (158 atoms): 98 to 205 s each on 16 vCPUs (AMD EPYC, Intel Xeon)."]}